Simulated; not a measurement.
{"material": "anatase TiO₂ with 1 C for Ti in 16 formula units, stress-free", "wanted": "its permittivity, soft modes and gap, as a capacitor's dielectric", "series": ["anatase TiO₂ with 1 M for Ti in 16 formula units, stress-free: M changes", "anatase TiO₂ with n times 1 C for Ti, in the lowest arrangement found, stress-free: the share changes", "anatase TiO₂ with n times 1 C for Ti, with its cations in a quasi-random order, stress-free: the share changes"], "method": "Plane-wave PAW DFT in VASP 6.6.1 (a patched build, r10), at 0 K and without spin, in a neutral periodic cell, Ti₁₅CO₃₂. It has a cutoff of 600 eV, mostly the GW potentials, a correction for Pulay stress, and 4 k-points, moved a quarter of a step off Γ. The learned potential PET-MAD searched for distortions from 34 shaken starts, and PBEsol relaxed its lowest minimum. Each functional relaxed the atoms and the lattice itself, and went on downhill wherever a vibration at Γ was unstable, alone or with a strain, whose stiffness was taken from the learned potential. So only distortions with this cell's period were tried. Force constants are by central differences: along all 141 directions in PBEsol, and along the soft and polar ones (24 in r²SCAN+rVV10 and 29 in the LDA) in the others, with PBEsol's between the rest. Optical permittivities and Born charges are by perturbation theory, which VASP doesn't have for meta-GGAs. So each permittivity that is labelled r²SCAN+rVV10 has that functional's structure and forces, but PBEsol's optical part and Born charges on that structure. For fields of 1 MV/cm, the atoms are relaxed at fixed strain under the field's forces on their zero-field Born charges, with the symmetry that the field leaves. Gaps are on a finer mesh through Γ. A hybrid's is for the r²SCAN+rVV10 structure, as PBEsol's gap there plus the hybrid's change from it on a coarse mesh. The dielectric-dependent hybrid is PBE0 with its share of exact exchange set to 1 over PBEsol's mean optical permittivity there.", "definitions": "Permittivities are relative and at fixed strain, for one domain with classical ions at 0 K, and have no part from moving walls, hopping defects or carriers. a, b and c are the conventional axes of the ideal anatase structure, as this cell deforms them. Where it shears them, values along a, b and c are along the three perpendicular directions that lie nearest to them. A mean is a third of the trace. A numerical range is for every force constant being 0.1 eV/Å² stiffer or softer, and a permittivity is given as over a value where a direction that carries a dipole is too flat to resolve. The permittivity between two fields is the change in electric displacement over the change in field, each applied to the relaxed cell. An axis's soft mode is the lowest transverse vibration that gives at least a tenth of the ions' permittivity along it, or else the one that gives most. Where several give about a tenth, a slight change in the forces can change which that is. A negative frequency is an imaginary one. A polar distortion is one that allows a polarisation which the ions on their ideal sites wouldn't, and may be only a dopant's off-centring. Shifts are from the nearest ideal sites, less the anions' mean shift. Their polarisation has no part from the electrons, and includes that of the atoms that move around a dopant or vacancy, which isn't ferroelectricity. Space groups hold within 0.012 Å, and coordinations are Hoppe's effective ones. A cell's framework is the bonds of the cations on Ti's sites, up to 1.3 times each one's mean length. The cell counts as its phase while it keeps most of the ideal framework's bonds, gains few others, and keeps roughly its shape, so it may be tilted, distorted, or rebuilt around a dopant.", "known_errors": ["Against measurements, where the first method is judged by marks that were set beforehand. In these checks alone, a cell with any polar distortion counts as having a 1/ε of 0, since none of the measured crystals is ferroelectric.", "1/ε of rutile, anatase, SnO₂ and GeO₂ at room temperature, in r²SCAN+rVV10, PBEsol and the LDA: 7 values are off by a mean 27%, 31% and 21%, or with signs −23%, −31% and −19% (mark 20%). That misses.", "1/ε of rutile, titanates and BaZrO₃ under 50 K, in r²SCAN+rVV10, PBEsol and the LDA: 6 values are off by a mean 32%, 49% and 31%, or with signs −27%, −49% and −2.7% (mark 20%). That misses.", "1/ε between undoped oxides or their axes, in r²SCAN+rVV10, PBEsol and the LDA: 20 changes are off by 23%, 24% and 26% of their mean size (mark 50%); the sign is right in 20, 20 and 20 of 20 (mark 80%). That passes. Scored again afterwards, with each polar cell's own permittivity: 20 changes are off by 24%, 26% and 26% of their mean size; the sign is right in 20, 19 and 20 of 20.", "1/ε with doping or alloying, in rutile, perovskites and MgO, where Al in rutile has only a sign, in r²SCAN+rVV10, PBEsol and the LDA: 7 changes are off by 132%, 122% and 136% of their mean size (mark 50%); the sign is right in 8, 5 and 7 of 10 (mark 80%). That misses. Scored again afterwards, with each polar cell's own permittivity: 7 changes are off by 62%, 72% and 63% of their mean size; the sign is right in 8, 6 and 7 of 10.", "SrTiO₃'s permittivity between ±1 MV/cm at room temperature, from a fit that is probably extrapolated, and which of two directions in rutile a field lowers more, in r²SCAN+rVV10, PBEsol and the LDA: 1 value is off by 39%, 54% and 17%, or with signs 39%, 54% and 17% (mark 30%); the sign is right in 1, 1 and 1 of 1 (mark 100%). That misses.", "Undoped oxides' soft modes at room temperature, in r²SCAN+rVV10, PBEsol and the LDA: 11 values are off by a mean 17%, 27% and 15%, or with signs −14%, −27% and −9% (mark 15%). That misses.", "Undoped oxides' lattice constants at room temperature, in r²SCAN+rVV10, PBEsol and the LDA: 12 values are off by a mean 0.2%, 0.3% and 1.2%, or with signs −0.2%, −0.3% and −1.2% (mark 0.5%). That passes.", "Undoped oxides' optical permittivity, which for the first method is PBEsol's on its structure, in r²SCAN+rVV10, PBEsol and the LDA: 7 values are off by a mean 15%, 16% and 15%, or with signs 15%, 16% and 15% (mark 10%). That misses.", "Undoped oxides' gaps, mostly optical ones, in HSE06, the dielectric-dependent hybrid, r²SCAN+rVV10, PBEsol and the LDA: 18 values are off by a mean 8%, 6%, 29%, 42% and 40%, or with signs −2.6%, 3.0%, −29%, −42% and −40% (mark 10%); 11 changes are off by 38%, 20%, 38%, 48% and 43% of their mean size (mark 50%); the sign is right in 10, 11, 10, 9 and 10 of 11 (mark 80%). That passes.", "A ferroelectric cell's permittivity is that of one frozen domain. So a dopant or strain that makes it more polar can lower it here, and yet raise it at room temperature, by bringing the Curie point nearer. No such permittivity has a check against measurements.", "A finer k-mesh moved a soft mode's force constant by up to 0.1 eV/Å² in rutile, anatase and SrTiO₃, which is about 3% of a permittivity of 100, and 30% of one of 1,000. Equivalent axes can differ by as much. Four cases were repeated whole on finer meshes, which moved their gaps by under 1%.", "In the first 63 repeats in Quantum ESPRESSO, with other potentials, PBEsol's 1/ε differed by a median 3%. Soft crystals differed more: KTaO₃'s permittivity was about 330 here and 2,500 there, and BaO's 109 and 75.", "A doped cell is one arrangement, and not an average over them. So the arrangement, and the cell's shape, can decide the sign of a change, and of a trend with the share.", "The learned potential slightly favours polar forms. Of the first 135 cells that were searched again from another seed, two ended lower, by 1 and 4 meV per formula unit. "], "doubts": ["Some of these results are doubtful; see the notes after them."], "static_permittivity_along_a_b_c": {"r²SCAN+rVV10": [50.7, 46.4, 24.5], "PBEsol": [56.7, 49.7, 25.9], "LDA": [45.8, 43.8, 24.2]}, "mean_static_permittivity": {"r²SCAN+rVV10": 40.5, "PBEsol": 44.1, "LDA": 37.9}, "optical_permittivity_along_a_b_c": {"PBEsol on the r²SCAN+rVV10 structure": [6.18, 6.51, 5.89], "PBEsol": [6.17, 6.49, 5.88], "LDA": [6.25, 6.57, 5.92]}, "along a (the most polarisable axis in PBEsol)": {"static_permittivity's_numerical_range": {"r²SCAN+rVV10": [49.7, 51.7], "PBEsol": [55.4, 58.1], "LDA": [45.1, 46.7]}, "permittivity_between_fields_of_±1_MV_per_cm": {"r²SCAN+rVV10": 50.3, "PBEsol": 55.7, "LDA": 45.4}, "polarisation_gained_in_each_field_uC_per_cm2": {"r²SCAN+rVV10": [4.46, 4.27], "PBEsol": [5.01, 4.68], "LDA": [3.98, 3.88]}, "energy_stored_in_each_field_J_per_cm3": {"r²SCAN+rVV10": [2.23, 2.11], "PBEsol": [2.5, 2.3], "LDA": [1.99, 1.93]}}, "soft_mode_along_a_b_c_per_cm": {"r²SCAN+rVV10": [250, 268, 328], "PBEsol": [240, 253, 315], "LDA": [253, 262, 340]}, "its_share_of_the_ions'_permittivity": {"r²SCAN+rVV10": [0.11, 0.26, 0.16], "PBEsol": [0.11, 0.1, 0.19], "LDA": [0.13, 0.1, 0.28]}, "the_cell's_lowest_and_highest_optical_vibration_per_cm": {"PBEsol": [63, 1532]}, "gap_eV": {"r²SCAN+rVV10": 2.55, "PBEsol": 2.16, "LDA": 2.12, "HSE06": 3.68, "dielectric-dependent hybrid": 3.62}, "dielectric-dependent_hybrid's_share_of_exact_exchange": 0.162, "space_group": {"r²SCAN+rVV10": "P1, with a polar distortion", "PBEsol": "P1, with a polar distortion", "LDA": "P1, with a polar distortion"}, "a_b_c_A": {"r²SCAN+rVV10": [3.796, 3.769, 9.492], "PBEsol": [3.795, 3.766, 9.522], "LDA": [3.761, 3.735, 9.423]}, "angles_deg": {"r²SCAN+rVV10": [89.3, 89.8, 89.7], "PBEsol": [89.2, 89.9, 89.7], "LDA": [89.3, 89.8, 89.7]}, "volume_per_formula_unit_A3": {"r²SCAN+rVV10": 33.95, "PBEsol": 34.01, "LDA": 33.09}, "mean_polar_shift_of_Ti_along_a_b_c_A": {"r²SCAN+rVV10": [0.011, 0.009, 0.012], "PBEsol": [0.01, 0.01, 0.011], "LDA": [0.01, 0.008, 0.014]}, "polarisation_of_the_ions'_shifts_by_formal_charges_uC_per_cm2": {"r²SCAN+rVV10": 16.6, "PBEsol": 16.5, "LDA": 16.8}, "what_explains_them_in_r²SCAN+rVV10": {"by_element": {"Ti": {"mean_bond_A": 1.933, "shortest_bond_A": 1.759, "coordination": 5.6, "largest_shift_A": 0.19, "mean_PBEsol_born_charge_along_a_b_c_e": [6.02, 6.39, 5.52]}, "C": {"mean_bond_A": 1.283, "shortest_bond_A": 1.253, "coordination": 3.0, "largest_shift_A": 1.14, "mean_PBEsol_born_charge_along_a_b_c_e": [3.02, 2.0, 3.12]}, "O": {"largest_shift_A": 0.44, "mean_PBEsol_born_charge_along_a_b_c_e": [-2.92, -3.06, -2.68]}}, "framework's_bonds": {"ideal": 96, "lost": 3, "new": 0}, "valence_edge": {"over_the_mean_potential_at_the_oxygen_cores_eV": 122.5, "elements'_shares": {"O": 0.96}}, "conduction_edge": {"over_the_mean_potential_at_the_oxygen_cores_eV": 125.04, "elements'_shares": {"Ti": 0.97}}}, "changes": {"from": "anatase TiO₂, stress-free", "1000 over the mean static permittivity": {"r²SCAN+rVV10": 3.7, "PBEsol": 3.4, "LDA": 4.0, "methods_agree_on_the_sign": "yes"}, "the permittivity between fields of ±1 MV/cm along the most polarisable axis": {"r²SCAN+rVV10": -7.0, "PBEsol": -6.9, "LDA": -7.7, "methods_agree_on_the_sign": "yes"}, "the gap, in eV": {"r²SCAN+rVV10": 0.0, "PBEsol": 0.02, "LDA": 0.01, "HSE06": -0.01, "dielectric-dependent hybrid": 0.12, "methods_agree_on_the_sign": "too close to tell"}}, "r²SCAN+rVV10_structure": {"cell_A": [[7.593, 0.02, 0.01], [0.02, 7.538, 0.046], [0.013, 0.057, 9.492]], "fractional_positions": {"Ti": "0.9915 0.9990 0.9864; 0.2491 0.2364 0.4905; 0.9980 0.2445 0.2458; 0.9984 0.5007 0.9973; 0.2460 0.7600 0.5106; 0.0017 0.7482 0.2500; 0.2474 0.5157 0.7480; 0.5085 0.9910 0.0163; 0.7524 0.2520 0.4994; 0.5041 0.2535 0.2527; 0.7585 0.9965 0.7443; 0.4956 0.4954 0.9968; 0.7501 0.7495 0.4959; 0.4906 0.7401 0.2589; 0.7476 0.4990 0.7504", "C": "0.3283 0.0968 0.8098", "O": "0.0104 0.9979 0.2040; 0.2578 0.2087 0.7289; 0.9984 0.2465 0.4547; 0.2598 0.0458 0.9317; 0.2522 0.9963 0.5094; 0.9877 0.2475 0.0368; 0.2507 0.2567 0.2890; 0.9830 0.9890 0.7911; 0.9912 0.4986 0.2039; 0.2534 0.7440 0.7079; 0.9985 0.7451 0.4586; 0.2472 0.4910 0.9624; 0.2437 0.4781 0.5546; 0.0134 0.7548 0.0362; 0.2476 0.7333 0.2907; 0.9966 0.4964 0.7904; 0.4937 0.9959 0.2127; 0.7494 0.2484 0.7067; 0.5023 0.2531 0.4573; 0.7417 0.9903 0.9598; 0.7492 0.9985 0.5391; 0.5072 0.2496 0.0448; 0.7510 0.2406 0.2892; 0.4822 0.0286 0.7918; 0.5101 0.4988 0.2087; 0.7296 0.7480 0.7074; 0.4972 0.7375 0.4590; 0.7468 0.5133 0.9573; 0.7540 0.4995 0.5402; 0.4794 0.7505 0.0391; 0.7493 0.7549 0.2906; 0.4975 0.4845 0.7930"}}, "notes_on_the_results": {"doubts": ["In r²SCAN+rVV10, PBEsol and the LDA the cell is polar, so its permittivity may be a frozen ferroelectric's, and far from that at room temperature."]}, "run_times": ["a search with the learned potential PET-MAD (48 atoms): 268 s on 16 vCPUs (AMD EPYC).", "PBEsol relaxation in VASP, 2 runs (48 atoms): 231 to 450 s each on 32 vCPUs (AMD EPYC).", "PBEsol forces on displaced atoms in VASP, 11 runs (48 atoms): 1,842 to 2,597 s each on 32 vCPUs (AMD EPYC, Intel Xeon).", "r²SCAN+rVV10 relaxation in VASP, 2 runs (48 atoms): 680 to 1,381 s each on 32 vCPUs (AMD EPYC, Intel Xeon).", "PBEsol permittivity and Born charges by perturbation theory in VASP, 2 runs (48 atoms): 2,119 to 2,297 s each on 32 vCPUs (AMD EPYC, Intel Xeon).", "r²SCAN+rVV10 forces on displaced atoms in VASP, 6 runs (48 atoms): 1,166 to 1,962 s each on 32 vCPUs (AMD EPYC, Intel Xeon).", "r²SCAN+rVV10 relaxation under constant forces in VASP, 2 runs (48 atoms): 1,267 to 1,313 s each on 32 vCPUs (AMD EPYC).", "r²SCAN+rVV10 levels on a fine mesh in VASP (48 atoms): 1,431 s on 32 vCPUs (AMD EPYC).", "PBEsol relaxation under constant forces in VASP, 2 runs (48 atoms): 345 to 350 s each on 32 vCPUs (AMD EPYC).", "PBEsol levels on a fine mesh in VASP, 2 runs (48 atoms): 711 to 841 s each on 32 vCPUs (AMD EPYC, Intel Xeon).", "LDA relaxation in VASP (48 atoms): 1,012 s on 32 vCPUs (AMD EPYC).", "LDA forces on displaced atoms in VASP, 6 runs (48 atoms): 205 to 1,745 s each on 32 vCPUs (AMD EPYC, Intel Xeon).", "LDA permittivity and Born charges by perturbation theory in VASP (48 atoms): 1,078 s on 32 vCPUs (AMD EPYC).", "LDA relaxation under constant forces in VASP, 2 runs (48 atoms): 234 to 304 s each on 32 vCPUs (AMD EPYC, Intel Xeon).", "LDA levels on a fine mesh in VASP (48 atoms): 840 s on 32 vCPUs (AMD EPYC).", "HSE06 single point in VASP (48 atoms): 1,226 s on 32 vCPUs (AMD EPYC).", "dielectric-dependent hybrid single point in VASP (48 atoms): 1,255 s on 32 vCPUs (AMD EPYC)."]}